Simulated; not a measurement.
{"step": "SiH2Cl2* → SiH2Cl* + Cl*", "covered_by": "Cl*, 14 in the cell, or 8.8 a nm²", "face": "MnP-type RhSi(011)", "about": "Part of a network of reactions for the thermal atomic layer deposition of RhSi on itself. The slab was cut from the crystal at rev-vdW-DF2's lattice (a = 5.570, b = 3.107, c = 6.393 Å), and is 7.0 Å thick, with its lowest 50% of atoms held and Si outermost. In rev-vdW-DF2 it had the lowest surface energy of 38 endings of 9 low-index faces that aren't polar, each in its smallest cell, at chemical potentials midway between those of the film's equilibria with its two neighbouring solids. In rev-vdW-DF2's tests of this slab with Cl, CO and an adatom, a finer k-mesh than the energies' moved an energy of adsorption by up to 0.02 eV (1.2%), and more held layers by 0.05 eV (3.8%), where the percentages are of those energies' mean size. The film is taken to be this form of the crystal, though it may grow in another, or be amorphous.", "method": "Plane-wave PAW DFT in our DFT code. rev-vdW-DF2 made the structures and vibrations, from starts that learned potentials proposed, and r²SCAN+rVV10, optB88-vdW and RPBE are single points on those structures. optB88-vdW is close kin to rev-vdW-DF2, so their agreement shows little. RPBE has no dispersion, so it binds large fragments too weakly, to the slab and to each other. A star marks what is adsorbed. Energies are electronic, with no zero-point energy unless they say so. PET-MAD ran with D3 dispersion. The slab is Rh48Si48, with its lowest 48 atoms held, in a cell of 1.58 nm² by 25 Å, with a dipole correction. Its k-mesh is 2×2 shifted for structures and 2×2 shifted for energies, which are extrapolated from a Gaussian smearing of 0.2 eV. Each energy had a search for lower electronic states. rev-vdW-DF2's also tested for a magnet, and the other methods have spin only where it found one. In a bond or a structure the slab's atoms are marked (s) and the layer's (l), and z is from the slab's highest atom under the layer alone. Atoms count as bonded within 1.22 times the sum of their covalent radii plus 0.1 Å, and hollows of different stacking aren't told apart. Wavenumbers are with the slab held still, so by the reduced mass the stretch of a bond to one of its atoms is too low, by up to about half where that atom is much the lighter. The layer is held still too, so the stretch of a heavy atom's bond to one of its light atoms can be several times too low. The layer's copies are spectators, and whatever the equation names is added to them. Every structure has that same count, which stay whole on the slab but are arranged anew, and its energy is taken against the layer alone, as its own search arranged it, which needn't be the lowest way. What is added can squeeze the spectators into the rest of a small cell, which can cost more than on a wide face at this coverage. Only a metal atom that is added, bare or in a complex, may bond to spectators, and not if one of its ligands is their like. Any other bond to one counts as another species, and so as another step. Whether such a layer would form, or last at a process's temperature, isn't tested here. Each reactant and product is at its lowest found, in a cell of its own with the whole layer. But SiH2Cl2* was sought by landing the free molecule, so a lower form may lie behind a barrier. A path may pass through such a form, and the values still count from the given one.", "the_layer_alone_in_rev-vdW-DF2": {"copies_by_their_bonds": {"Cl to 1 Si": 8, "Cl to 2 Rh": 6}}, "search": "The learned potential PET-MAD began 18 scans and 40 guesses with the bonds half made, tried tops in 80 further arrangements of the spectators, and refined the lowest. DFT tried 2 of its lowest paths, and a lower one may exist. Moves between sites, of the spectators too, are taken to be faster than the step.", "known_errors": ["Against 15 barriers of small molecules on Ru, Rh, Ir and NiAl, derived from measurements (three are those of functionals that match molecular beams, one of them RPBE), the mean absolute error was 0.41 eV (46% of the mean size) in rev-vdW-DF2, 0.50 (55%) in r²SCAN+rVV10, 0.35 (39%) in optB88-vdW and 0.16 (18%) in RPBE. On average rev-vdW-DF2 put the 7 from the gas 0.56 eV (77%) too low, the 5 splittings on the surface 0.29 eV (31%) too low and the 3 recombinations 0.28 eV (22%) too high. In rev-vdW-DF2, 29 differences between them of over 0.2 eV (0.87 on average) were 58% off, and 86% had the right sign. So rev-vdW-DF2 missed our pass mark (0.2 eV and 25%, with differences under 50% off and 85% right in sign). RPBE met it. Trends between faces are barely tested. No measured case had a halogen, a precursor or a large ligand, or was on Mo or a silicide.", "That check is of clean faces. Among spectators only two values were checked, water's binding among O on Ru and CO's barrier to burning among O on Rh (with 0.44 of a layer, against the measured 0.5), and the mean absolute error was 0.18 eV (20% of the mean size) in rev-vdW-DF2, 0.33 (37%) in r²SCAN+rVV10, 0.18 (21%) in optB88-vdW and 0.27 (30%) in RPBE. These are too few for a pass.", "A lower arrangement may exist. A fragment that is no step's reactant has seldom had such a start.", "Of 161 random states and tops on covered faces, a search twice as long from another seed found one lower by over 0.1 eV for 29 (18%), by 1.12 eV at most, and only a higher one for 25. It found one for 1 of the 2 that had none.", "In 14 random cases with no spin in the narrower cells, VASP's r²SCAN+rVV10 gave the saddles' heights over their two ends within 0.008 eV of this program's on average (1.0% of their mean size), and 0.04 eV at worst."], "outcome": "The top is a saddle that was converged on DFT's forces, with a negative curvature along its mode. DFT relaxations from its two sides gave the structures before and after it. Those could stop at 0.05 eV/Å, so either may be a shelf and no true minimum.", "top_above_the_reactants_eV": {"covered": {"rev-vdW-DF2": 1.68, "r²SCAN+rVV10": 1.86, "optB88-vdW": 1.8, "RPBE": 2.8, "range": "1.12 eV, 55% of their mean size (0.18 eV without RPBE)"}}, "top_above_the_free_molecule_eV": {"covered": {"rev-vdW-DF2": 1.36, "r²SCAN+rVV10": 1.51, "optB88-vdW": 1.36, "RPBE": 3.06, "range": "1.70 eV, 93% of their mean size (0.15 eV without RPBE)", "signs": "agree"}}, "top_above_the_products_eV": {"covered": {"rev-vdW-DF2": 1.75, "r²SCAN+rVV10": 1.94, "optB88-vdW": 1.57, "RPBE": 1.15, "range": "0.79 eV, 49% of their mean size (0.37 eV without RPBE)"}}, "reaction_energy_eV": {"covered": {"rev-vdW-DF2": -0.07, "r²SCAN+rVV10": -0.08, "optB88-vdW": 0.23, "RPBE": 1.66, "range": "1.74 eV, 341% of their mean size (0.31 eV without RPBE)", "signs": "differ"}, "clean": {"rev-vdW-DF2": -1.46, "r²SCAN+rVV10": -1.58, "optB88-vdW": -1.33, "RPBE": -1.24}}, "rates": {"about": "By transition-state theory, at kT/h over the highest in free energy of the top and the two sides, with no tunnelling, diffusion or count of equivalent paths. Where two fragments meet, a constant is per site, and is to be multiplied by both coverages. The adsorbate's atoms vibrate harmonically on a rigid slab, with imaginary modes and those under 50 cm⁻¹ raised to that, which understates the entropy of what is loosely bound. They leave out the layer's own vibrations and the entropy of its arrangements.", "°C": [200, 300, 400], "forward": {"rev-vdW-DF2_zero_point_change_to_the_top_eV": -0.03, "rev-vdW-DF2_prefactor_over_the_top_at_300_°C_per_s": "4.2e+11", "log10_rate_constant_per_s": {"rev-vdW-DF2": [-5.9, -2.8, -0.7], "r²SCAN+rVV10": [-7.9, -4.5, -2.1], "optB88-vdW": [-7.2, -3.9, -1.6], "RPBE": [-17.9, -12.7, -9.1], "range": [12.0, 9.9, 8.4], "range_without_RPBE": [2.0, 1.7, 1.4]}}, "backward": {"rev-vdW-DF2_zero_point_change_to_the_top_eV": -0.01, "rev-vdW-DF2_prefactor_over_the_top_at_300_°C_per_s": "5.5e+13", "log10_rate_constant_per_s": {"rev-vdW-DF2": [-4.8, -1.5, 0.8], "r²SCAN+rVV10": [-6.8, -3.2, -0.6], "optB88-vdW": [-2.9, 0.0, 2.1], "RPBE": [1.6, 3.8, 5.3], "range": [8.4, 7.0, 5.9], "range_without_RPBE": [3.9, 3.2, 2.7]}}, "from_the_gas": {"about": "Of an ideal gas that is trapped at every collision, and then either leaves or takes this step, on 15 sites a nm². It assumes a free way to where the path begins, which may be a ready hole in the layer, so the real chance may be orders of magnitude lower.", "collisions_per_site_and_s_at_10_Pa": [8000.0, 7300.0, 6700.0], "log10_chance_per_collision_if_the_way_in_is_free": {"rev-vdW-DF2": [-19.1, -16.4, -14.5], "r²SCAN+rVV10": [-20.7, -17.7, -15.6], "optB88-vdW": [-19.1, -16.4, -14.5], "RPBE": [-37.2, -31.3, -27.2], "range": [18.1, 14.9, 12.7], "range_without_RPBE": [1.6, 1.3, 1.1]}}}, "in_rev-vdW-DF2": {"apart": {"SiH2Cl2*": "it lies clear of the slab", "Cl*": "Cl to 2 Rh", "SiH2Cl*": "Si to 2 Rh; H to 1 Rh; Cl to 1 Si"}, "along_the_path": {"before": {"eV_against_the_top_on_the_structures_mesh": -1.16, "parting_Cl1–Si2_Å": 2.04, "bonded": "no bond to the slab"}, "top": {"eV_against_the_top_on_the_structures_mesh": 0.0, "parting_Cl1–Si2_Å": 2.37, "bonded": "Cl to 1 Rh; Si to 1 Si"}, "after": {"eV_against_the_top_on_the_structures_mesh": -0.74, "parting_Cl1–Si2_Å": 3.73, "bonded": "Cl to 2 Rh; Si to 1 Si"}}, "at_the_top": {"bonds_to_the_slab_Å": {"Cl1–Rh(s)": [2.49], "Si2–Si(s)": [2.61]}, "own_bonds_Å": {"Cl1–Si2": 2.37, "Si2–H3": 1.49, "Si2–H4": 1.48, "Si2–Cl5": 2.09}, "bader_charge_e": -0.06, "bader_charges_e": {"Cl1": -0.51, "Si2": 2.36, "H3": -0.58, "H4": -0.61, "Cl5": -0.71}, "work_function_eV": {"the_layer_alone": 6.07, "with_it": 6.13}, "wavenumbers_cm-1": "138i 38 54 111 143 170 188 244 436 487 672 750 869 2108 2224", "to_the_nearest_spectators_Å": ["H3–Cl(l) 2.52", "H4–Cl(l) 2.95", "Si2–Cl(l) 3.09"], "structure_Å": "Cl1 0.00 0.00 1.44; Si2 2.09 0.42 2.48; H3 3.28 1.31 2.52; H4 2.45 -0.99 2.76; Cl5 1.05 1.19 4.12; Rh(s) 0.54 -0.76 -0.87; Si(s) 2.62 0.42 -0.07; Cl(l) 4.93 3.17 2.04; Cl(l) 4.15 -2.72 1.07; Cl(l) 1.60 3.11 1.05"}}, "notes": ["The clean face's top is no saddle.", "Where a top lies below the reactants or the products, the barrier is only the rise to the higher of those.", "In RPBE the reactant lies above the free molecule at this structure, so barriers and rates from that state mean little there."], "doubts": ["Some of these results are doubtful; see the notes after them."], "notes_on_the_results": {"doubts": ["In rev-vdW-DF2 2 of 5 starts of SiH2Cl2* on the clean face didn't stay as they were. The lowest of those became SiHCl* + Cl* + H*, 1.36 eV below the given state, which may be short-lived.", "In rev-vdW-DF2 1 of 5 starts of SiH2Cl* didn't stay as they were. The lowest of those became SiH2* + Cl*, 0.17 eV above the given state, which may be short-lived.", "In rev-vdW-DF2 1 of 5 starts of SiH2Cl* on the clean face didn't stay as they were. The lowest of those became SiH2* + Cl*, 0.11 eV below the given state, which may be short-lived."]}, "run_times": ["a search for a fragment's layers with the learned potential PET-MAD (116 atoms): 2,883 s on 16 vCPUs (AMD EPYC).", "anneals by molecular dynamics, and relaxations with a learned potential, and not DFT (110 atoms): 41 s on one shared H100.", "relaxations with a learned potential, and not DFT (110 atoms): 1 s on one shared H100.", "rev-vdW-DF2 relaxation of a slab in our DFT code, 4 runs (110 atoms): 100 to 126 s each on 16 vCPUs (AMD EPYC).", "rev-vdW-DF2 single point on a slab in our DFT code, with a search for lower electronic states, 4 runs (110 to 115 atoms): 44 to 730 s each on 16 vCPUs (AMD EPYC, Intel Xeon).", "a search for a fragment's poses with the learned potential PET-MAD (101 atoms): 708 s on 16 vCPUs (AMD EPYC).", "a search for a step's saddles with the learned potential PET-MAD, 2 runs (101 to 115 atoms): 1,792 to 3,373 s each on 16 vCPUs (Intel Xeon).", "a search for a fragment's poses among spectators with the learned potential PET-MAD (115 atoms): 339 s on 16 vCPUs (Intel Xeon).", "rev-vdW-DF2 search for a saddle and its ends in our DFT code, with the learned potential PET-MAD choosing the steps (115 atoms): 1,224 s on 16 vCPUs (Intel Xeon).", "r²SCAN+rVV10 single point on a slab in our DFT code, with a search for lower electronic states, 2 runs (110 to 115 atoms): 135 to 350 s each on 16 vCPUs (AMD EPYC, Intel Xeon).", "optB88-vdW single point on a slab in our DFT code, with a search for lower electronic states, 2 runs (110 to 115 atoms): 76 to 144 s each on 16 vCPUs (AMD EPYC, Intel Xeon).", "RPBE single point on a slab in our DFT code, with a search for lower electronic states, 2 runs (110 to 115 atoms): 52 to 61 s each on 16 vCPUs (Intel Xeon).", "rev-vdW-DF2 force constants of an adsorbate by finite differences in our DFT code (115 atoms): 693 s on 16 vCPUs (AMD EPYC)."]}